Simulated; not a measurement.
{"formula": "TiMnCoGe", "space_group": "F-43m", "property": "elastic stiffness", "method": {"name": "r²SCAN, from the stresses under strains of about 1% with the atoms relaxed, at 0 K", "program": "dft", "known_error": "In our tests of r²SCAN on semiconductors and insulators without moments, the bulk modulus was typically 6% from the measured one (167 crystals), and the shear modulus 4%, mostly too high (57)."}, "notes": ["The constants are the independent ones, in Voigt's notation.", "The first three moduli are a polycrystal's, as Hill's means of Reuss's and Voigt's bounds, and they give the sound speeds and the Debye temperature. The hydrostatic bulk modulus is a single crystal's, in the limit of zero pressure. The minimum conductivity is Cahill's estimate of what vibrations alone would carry in the same solid fully disordered, at high temperature, and isn't the crystal's.", "An elastically stable crystal can still have unstable vibrations.", "The remaining notes are on the crystal's structure and ground state.", "r²SCAN puts the magnetic metals Cr, Fe and Co too low in energy beside many of their compounds, so one that has been made can seem unstable, most of all where that element is among its competing phases.", "In an intermetallic compound, boride, carbide or silicide of a transition metal, the gap in r²SCAN can be too wide as well as too narrow."], "structure": {"cell": {"a": 5.768}, "sites": [["Ti", "4a", 0, 0, 0], ["Mn", "4c", 0.25, 0.25, 0.25], ["Co", "4d", 0.75, 0.75, 0.75], ["Ge", "4b", 0.5, 0.5, 0.5]], "relaxed_in": "r²SCAN", "starting_structure": "a calculated one from the Open Quantum Materials Database"}, "values": {"bulk_modulus_GPa": 221, "shear_modulus_GPa": 133, "young_modulus_GPa": 333, "poisson_ratio": 0.25, "elastically_stable": true, "elastic_constants_GPa": {"C11": 395, "C12": 135, "C44": 136}, "density_g_per_cm3": 8.11, "hydrostatic_bulk_modulus_GPa": 221, "bulk_modulus_bounds_GPa": [221, 221], "shear_modulus_bounds_GPa": [133, 133], "universal_anisotropy_index": 0.0, "bulk_over_shear_modulus": 1.66, "young_moduli_along_x_y_z_GPa": [326, 326, 326], "linear_compressibilities_along_x_y_z_per_TPa": [1.51, 1.51, 1.51], "longitudinal_sound_speed_km_per_s": 7.02, "transverse_sound_speed_km_per_s": 4.06, "mean_sound_speed_km_per_s": 4.5, "debye_temperature_K": 586, "minimum_lattice_thermal_conductivity_W_per_m_K": 1.6}, "ground_state": {"method": "r²SCAN", "program": "dft", "energy_above_hull_meV_per_atom": 172, "magnetic_order": "none"}, "run_times": {"this_property": ["r²SCAN relaxation in a fixed cell for the elastic constants, 2 runs (4 atoms, 18×18×18 k-mesh, 4 steps): 75 to 79 s each on 16 vCPUs (AMD EPYC)."]}}